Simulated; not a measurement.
{"formula": "BaSrZnTe3", "space_group": "Pnma", "property": "orbital make-up of the electronic states", "method": {"name": "r²SCAN+rVV10, with Löwdin's projections of the states", "program": "our DFT code", "known_error": "In our tests on 61 crystals, our DFT code and VASP agreed within 0.05 eV on a centre and 1 point on a share nine times in ten, but another choice of orbitals often changes a share by 10 to 60% of itself, and typically moves a centre by 0.1 eV, or by 0.3 for an early metal's d and 0.7 for a metal's p."}, "notes": ["Our DFT code projects the states on free atoms' orbitals, made orthogonal by Löwdin's method, and our own script averages over energy, so counts and shares are approximate.", "A shell's centre is the mean energy of the middle 80% of its filled states, over all its element's atoms, and its marks are the means around their 10% and 90% points. Its count includes its share of the bonds, so a formally empty shell has one too.", "In our tests against measurement (in arXiv:1505.05245 and arXiv:2007.11150), r²SCAN put the d states of Zn and Cd 1.6 to 3.2 eV too high.", "Energies are from the valence-band top, and states are counted down to −17 eV. A shell may have gaps between its marks, so its centre is a mean and needn't be a level. Weight in a distant band can pull a mark far out, and the centre too.", "The shares of the highest filled and the lowest empty state are means over any states that are degenerate with them. Those within 0.3 eV can differ, since a flatter band nearby can outweigh that state.", "The rest of the states lies in shells that aren't named, such as most elements' outer s, or in no orbital, as between the atoms. Most metals' empty p shells aren't projected on, so their neighbours' counts and shares take in part of that weight.", "The empty d shells of Ba and Sr are projected on for the shares, and not for the counts.", "The d shells of Ba and Sr are wide enough to take in part of the neighbours' states, so their weight in the filled states can be too high.", "These states are calculated without spin–orbit coupling, which would split Ba 5p and Te 5p.", "The remaining notes are on the crystal's structure and ground state.", "The gap in r²SCAN+rVV10 is typically 20 to 30% too narrow, by our tests.", "With spin–orbit coupling a gap in r²SCAN+rVV10 is usually too narrow, so it needn't be nearer the real one than the gap without."], "caution": "The crystal's structure or ground state is in some doubt; see the notes after the results.", "values": {"filled_shells": {"Ba 5p": {"electrons_per_atom": 6.0, "centre_eV": -13.13, "lower_mark_eV": -13.3, "upper_mark_eV": -12.6}, "Zn 3d": {"electrons_per_atom": 10.0, "centre_eV": -6.79, "lower_mark_eV": -6.9, "upper_mark_eV": -6.7}, "Te 5s": {"electrons_per_atom": 1.9, "centre_eV": -10.25, "lower_mark_eV": -10.8, "upper_mark_eV": -8.7}, "Te 5p": {"electrons_per_atom": 5.3, "centre_eV": -1.65, "lower_mark_eV": -3.5, "upper_mark_eV": -0.5}}, "shares_within_0.3_eV_of_the_valence_band_top_percent": {"Te 5p": 91, "Ba 5d": 3, "Sr 4d": 3, "Zn 3d": 1, "the rest": 3}, "shares_within_0.3_eV_of_the_conduction_band_bottom_percent": {"Ba 5d": 32, "Sr 4d": 21, "Te 5p": 10, "Te 5s": 2, "the rest": 35}, "shares_of_the_highest_filled_state_percent": {"Te 5p": 94, "Sr 4d": 2, "Zn 3d": 1, "Ba 5d": 1, "the rest": 2}, "shares_of_the_lowest_empty_state_percent": {"Ba 5d": 33, "Sr 4d": 26, "Te 5p": 8, "Te 5s": 2, "the rest": 31}}, "structure": {"cell": {"a": 9.576, "b": 4.524, "c": 18.896}, "sites": [["Ba", "4c", 0.2481, 0.25, 0.04], ["Sr", "4c", 0.0743, 0.25, 0.7839], ["Zn", "4c", 0.1393, 0.25, 0.3623], ["Te", "4c", 0, 0.25, 0.6028], ["Te", "4c", 0.1899, 0.25, 0.225], ["Te", "4c", 0.3861, 0.25, 0.423]], "relaxed_in": "r²SCAN+rVV10", "starting_structure": "a calculated one from the Open Quantum Materials Database"}, "ground_state": {"method": "r²SCAN+rVV10", "program": "our DFT code", "energy_above_hull_meV_per_atom": 41, "magnetic_order": "none"}, "notes_on_the_results": {"notes": ["The highest energy at which Ba 5p holds most of the states is −12.94 eV, and the next band begins 1.80 eV above that.", "The remaining notes are on the crystal's structure and ground state.", "The ground state's band edges weren't searched for again with spin–orbit coupling, so its gap with that may be too wide."]}, "run_times": {"this_property": ["Our DFT code, r²SCAN+rVV10 single point with density of states, 2 runs (24 atoms, 54 k-points, 216-point k-mesh for the density of states): 69 s to 2.1 min each on 16 vCPUs.", "Of these, the runs added for the analysis of the shells (methods run: r²SCAN+rVV10) used 18 vCPU-minutes.", "Of these, the runs added for the analysis of the band edges (methods run: r²SCAN+rVV10) used 34 vCPU-minutes.", "A calculation may also rest on runs that weren't added for it."]}}